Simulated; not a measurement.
{"formula": "LiTbP4O12", "space_group": "C2/c", "property": "large polarons", "method": {"name": "r²SCAN, by Fröhlich's model and Feynman's solution of it, from the band masses, the Born charges and the vibrations at Γ", "program": "our DFT code", "known_error": "In our tests on six simple semiconductors and halides, the electrons' coupling lay within 20% of the value that follows from measurements in five (listed by Devreese, arXiv:cond-mat/0004497) and was half of it in CuCl (whose measured phonon we took from memory), and holes, edges of d or f bands and compounds of Pb, Bi or Po weren't tested; none of those tests used our PAW files with 4f in the core."}, "notes": ["With 4f held in the core, the band edges are those of the other electrons, and the real crystal may have a 4f level between them.", "Masses are in electron masses, at the polar phonons' energy from each band edge, and α is the Fröhlich coupling. The model leaves out short-range forces, which can trap a carrier whatever its α.", "Here k is in the reciprocal vectors of the cell that is given.", "The remaining notes are on the crystal's structure and ground state.", "Tb is calculated as trivalent, with its 4f electrons held in the core, so their moment and levels are left out. Its PAW file is pslibrary's, regenerated with an added f projector that was set by agreement with VASP.", "Tb's filled 4f level can really lie above the anions' bands, and narrow the gap greatly.", "The gap in r²SCAN is usually too narrow, unless a real 4f level lies inside it."], "caution": "Some of these results are doubtful; see the notes after them.", "values": {"electron_frohlich_coupling": 2.42, "electron_polaron_binding_meV": 172, "electron_polaron_mass_m_e": 0.86, "hole_frohlich_coupling": 12.7, "hole_polaron_binding_meV": null, "hole_polaron_mass_m_e": null, "mean_longitudinal_polar_phonon_meV": 69}, "structure": {"cell": {"a": 16.279, "b": 7.021, "c": 9.6, "beta": 126.14}, "sites": [["Li", "4e", 0, 0.2064, 0.25], ["Tb", "4e", 0, 0.7033, 0.25], ["P", "8f", 0.1374, 0.9471, 0.6602], ["P", "8f", 0.1463, 0.3493, 0.5969], ["O", "8f", 0.0648, 0.0032, 0.2025], ["O", "8f", 0.0704, 0.4147, 0.4161], ["O", "8f", 0.113, 0.2172, 0.0439], ["O", "8f", 0.1283, 0.3847, 0.7295], ["O", "8f", 0.1568, 0.1245, 0.5802], ["O", "8f", 0.2449, 0.079, 0.3428]], "relaxed_in": "r²SCAN", "starting_structure": "a measured one from the Crystallography Open Database"}, "ground_state": {"method": "r²SCAN", "program": "our DFT code", "energy_above_hull_meV_per_atom": 0, "magnetic_order_without_4f_moments": "none"}, "notes_on_the_results": {"notes": ["ε∞ is 2.61 and ε₀ is 6.19, and 1/ε∞ − 1/ε₀, as a mean over directions, is 0.221. The longitudinal polar modes that screen most lie between 22 and 161 meV. One mean stands for them only roughly.", "Electrons, at Γ: the conductivity mass is 0.53, and α uses ⟨√m⟩² = 0.53. Summed over the polar modes, α is 2.42, and with a mean phonon of 69 meV the length √(ħ/2mω) is 10.2 Å. The polaron is bound by 172 meV, and its mass is 0.86.", "Holes, at a point near k = (0, 0.31, 0): the conductivity mass is 14, and α uses ⟨√m⟩² = 15. Summed over the polar modes, α is 12.72, and with a mean phonon of 69 meV the length √(ħ/2mω) is 1.9 Å. The polaron is bound by 1390 meV, and its mass is 6200. The polaron's binding and mass count as no value, since so strongly coupled a carrier may well trap itself and hop, which a large polaron's model doesn't describe."]}, "run_times": {"this_property": ["Our DFT code, r²SCAN DFPT Γ-point phonons, permittivity and Born charges with their ground state (36 atoms, 24 k-points): 3.3 min on one H100 GPU.", "Our DFT code, r²SCAN single point with band energies, 2 runs (36 atoms, 24 k-points): 43 s (bands at 105 k-points) and 1.8 min (bands at 197 k-points) on 16 vCPUs (Intel Xeon).", "Our DFT code, r²SCAN single point with band energies (36 atoms, 24 k-points, bands at 1 k-point): 17 s on 4 vCPUs (AMD EPYC).", "Together these used 42 vCPU-minutes and 3.3 min of an H100."]}}